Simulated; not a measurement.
{"formula": "Li5NI2", "space_group": "Immm", "property": "spin–orbit splittings at the band edges", "method": {"name": "r²SCAN with spin–orbit coupling", "program": "dft", "known_error": "In our tests on 11 semiconductors with no atom heavier than tellurium, r²SCAN's split-off energies were typically 5% under the measured ones (in Carrier and Wei, arXiv:cond-mat/0403409), while its gaps are usually too narrow, and its spin splittings have had only one test against measurement (Sakano et al., arXiv:1205.3005)."}, "notes": ["The bands, and so the gap, were made self-consistent with spin–orbit coupling, with no atom moved.", "The crystal has an inversion, which with time reversal keeps every level twofold, so no band's spins are split.", "Coordinates of k are in the reciprocal axes of the conventional cell.", "The remaining notes are on the crystal's structure and ground state.", "The gap in r²SCAN is typically 20 to 30% too narrow, by our tests."], "caution": "The crystal's structure or ground state is in some doubt; see the notes after the results.", "structure": {"cell": {"a": 4.075, "b": 6.454, "c": 12.388}, "sites": [["Li", "2a", 0, 0, 0], ["Li", "8l", 0, 0.2963, 0.3881], ["N", "2b", 0, 0.5, 0.5], ["I", "4j", 0.5, 0, 0.3297]], "relaxed_in": "r²SCAN", "starting_structure": "a calculated one, made by putting other elements into a structure from the Materials Project or the Crystallography Open Database and relaxing it with the learned potential PET-OMat"}, "values": {"r²SCAN_gap_without_the_coupling_eV": 2.92, "r²SCAN_gap_with_the_coupling_eV": 2.91, "valence_top_at": "near k = (0.44, 0, 0)", "conduction_bottom_at": "zone-boundary point k = (0.5, 0, 0.5)", "valence_spin_splitting_meV": 0, "valence_spin_splitting_coefficient_α_eV_Å": 0, "conduction_spin_splitting_meV": 0, "conduction_spin_splitting_coefficient_α_eV_Å": 0}, "ground_state": {"method": "r²SCAN", "program": "dft", "energy_above_hull_meV_per_atom": 0, "magnetic_order": "none"}, "notes_on_the_results": {"notes": ["Without the coupling, neither edge is a threefold level that lies clear of the other bands, so no split-off energy is given.", "The remaining notes are on the crystal's structure and ground state.", "The competing phase LiI in space group P6_3mc has its ions in tetrahedra, and isn't the usual form, which is rock salt."]}, "run_times": {"this_property": ["r²SCAN+SOC single point with band energies (8 atoms, 72 k-points, with a search for the band edges over many further k-points): 5 s on 16 vCPUs (Intel Xeon)."]}}